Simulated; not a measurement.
{"formula": "LaTaO4", "space_group": "Cmc2_1", "property": "doping limits", "method": {"name": "r²SCAN supercells of the charged native defects, at one k-point, corrected for their size, and set against HSE06's band edges, with the energies of some that come near setting a limit from a larger supercell of 120 atoms", "program": "VASP 6.6.1, with our DFT code for the band edges and the permittivity, and pydefect 0.10.1 for the correction", "known_error": "Where two crystals' limits differed by 0.75 eV or more, the one with the lower value had reached the higher measured carrier density in 26 of 26 p-type pairs, mostly against three oxides, and 36 of 47 n-type ones, and in wide gaps the limits can be too hopeful by 0.7 eV or more."}, "notes": ["The limits are from vacancies of La, Ta and O; interstitial La, Ta and O; the antisites O on La, O on Ta, La on O, Ta on O, Ta on La and La on Ta. Of the sites of O, only three were calculated. Net charges are in brackets, with any spin. With its electrons paired, each is taken at its usual charges, or, if it has none, at growing charges of both signs, up to one that is too great for it, and beyond 4 only as far as its ions' full charges lead. Unpaired electrons are tried where one of those states has a level for them. A listed state needn't be the defect's stable one anywhere in the gap, and at a high charge may include carriers that the host traps beside it. The supercell has 60 atoms, and its images lie 9.5 Å apart. There, at one mean-value k-point, away from Γ, VASP relaxed 109 defect structures with PBEsol, and then, with r²SCAN, each defect's best at each charge that it held. A relaxation stops, often at its first step in the second functional, once it is predicted to gain under 4 meV more in the first or 8 meV in the second, and that gain is counted. One that runs out of steps may have up to 50 meV left. The size correction (after Kumagai and Oba) uses a static permittivity of 27 to 67 by axis.", "A limit is the Fermi level at which the first of these native defects costs nothing, and says nothing of whether a dopant dissolves or is shallow.", "The remaining notes are on the crystal's structure and ground state.", "In a wide-gap oxide of Ti, V, Nb, Ta, Mo or W, the gap in r²SCAN is typically 0 to 15% below the measured edge of absorption, by our tests."], "caution": "Some of these results are doubtful; see the notes after them.", "structure": {"cell": {"a": 3.952, "b": 14.707, "c": 5.649}, "sites": [["La", "4a", 0, 0.1712, 0], ["Ta", "4a", 0, 0.4148, 0.0473], ["O", "4a", 0, 0.0865, 0.5801], ["O", "4a", 0, 0.301, 0.2536], ["O", "4a", 0, 0.3367, 0.7804], ["O", "4a", 0, 0.4692, 0.3901]], "relaxed_in": "r²SCAN", "starting_structure": "a measured one from the Crystallography Open Database"}, "values": {"host_band_gap_eV": 4.91, "p_type_limit_above_valence_band_eV": 1.66, "n_type_limit_below_conduction_band_eV": null, "growth_for_these_limits": "the best for each doping"}, "ground_state": {"method": "r²SCAN", "program": "our DFT code", "energy_above_hull_meV_per_atom": 0, "magnetic_order": "none"}, "notes_on_the_results": {"notes": ["The perfect crystal gains by a distortion that a defect or a carrier set off in another calculation, so it is probably unstable at 0 K, and these numbers are for the undistorted form.", "Aligned by the mean electrostatic potential, HSE06's valence-band top lies 0.69 eV below r²SCAN's, and its conduction-band bottom 0.35 eV above r²SCAN's, whose gap is 3.87 eV with the supercell's settings. These values leave out spin–orbit coupling, which narrows the ground state's gap by 0.05 eV. HSE06 can make a gap this wide too narrow, and both limits too hopeful. In our tests the limits were up to 0.7 eV too hopeful in main-group oxides and nitrides, and the gaps fell shortest in salts, while those of titanates and a tantalate were about right. The chemical potentials are bounded by the crystal's competing phases, calculated in our DFT code with r²SCAN at 0 K, and by O₂ at 1000 K and 1 bar, with free energies from CODATA and the NIST-JANAF tables. Any lower form of its own formula is ignored.", "With r²SCAN, VASP also relaxed the defects that come within 0.2 eV of setting the p-type limit in a larger supercell, of 120 atoms whose images lie 12.3 Å apart, and corrected them likewise. That changed their energies by −0.47 eV for interstitial Ta (5+) and +0.24 eV for the O vacancy (2+). The results include those changes, while the structures and the other defects' energies are the first cell's. The first cell alone gave a p-type limit of 1.57 eV. In our tests, doubling the cell once more moved such defects' pinning levels by 0.03 eV on average, either way, and by 0.16 at most.", "p-type limit: 1.66 eV, counted from the valence-band top into the gap. With the Fermi level there, interstitial Ta (5+) costs nothing. This is in the growth that favours p-type doping most, with chemical potentials, counted from the elements at 0 K, of −7.86 eV for La, −8.84 eV for Ta and −1.10 eV for O, in equilibrium with O₂ gas at 1000 K and 1 bar and solid La₃TaO₇ from the Materials Project.", "In that growth, with the Fermi level at the valence-band top, the formation energies, in the order in which the donors would pin it, are −8.29 eV for interstitial Ta (5+), −2.64 eV for the O vacancy (2+), −8.51 eV for Ta on O (7+), −2.24 eV for Ta on La (2+), −5.31 eV for Ta on O (6+, spin 1/2), −3.47 eV for interstitial Ta (4+, spin 1/2), −2.59 eV for interstitial La (3+), −1.55 eV for Ta on O (5+), −1.06 eV for La on O (4+, spin 1/2), 1.89 eV for Ta on O (4+, spin 1/2), 2.40 eV for La on O (3+), 5.29 eV for Ta on O (3+, spin 1), 6.62 eV for La on O (2+, spin 1/2), 8.93 eV for Ta on O (2+, spin 1/2), 6.23 eV for O on La (+), 10.98 eV for La on O (+) and 13.10 eV for Ta on O (+). For La on O (5+) there is only a rough estimate from PBEsol, by which it would pin the Fermi level later. Interstitial Ta (5+) has 7 O at 1.93 to 2.19 Å, and one La atom has moved 1.0 Å away from it.", "n-type limit: not settled, since the whole cell rearranged around O on Ta (7−), which might pin first. The structures that did settle put it at −0.07 eV or more, counted from the conduction-band bottom into the gap. Only with the Fermi level at that value would interstitial O (2−) cost nothing. This is with chemical potentials, counted from the elements at 0 K, of −2.55 eV for La, 0.00 eV for Ta and −4.64 eV for O, in equilibrium with elemental Ta and solid La₃TaO₇ from the Materials Project.", "In that growth, with the Fermi level at the conduction-band bottom, the formation energies, in the order in which the acceptors would pin it, are 0.13 eV for interstitial O (2−), 0.48 eV for the La vacancy (3−), 0.80 eV for the Ta vacancy (5−), 0.99 eV for O on La (5−), 0.86 eV for La on Ta (2−), 3.70 eV for O on La (4−, spin 1/2), 3.85 eV for the Ta vacancy (4−, spin 1/2), 4.03 eV for Ta on O (3−), 5.96 eV for O on La (3−), 4.15 eV for the La vacancy (2−, spin 1/2), 8.78 eV for O on Ta (4−, spin 1/2), 4.47 eV for Ta on O (2−, spin 1/2), 3.42 eV for interstitial O (−, spin 1/2), 11.17 eV for O on Ta (3−), 4.29 eV for La on Ta (−, spin 1/2), 9.26 eV for O on La (2−, spin 1/2), 5.01 eV for Ta on O (−), 13.59 eV for O on Ta (2−, spin 1/2), 8.35 eV for La on O (−), 11.93 eV for O on La (−) and 17.25 eV for O on Ta (−). For a lower form of O on Ta (3−) and O on Ta (5−) there is only a rough estimate from PBEsol, by which each would pin the Fermi level later. Interstitial O (2−) has 2 Ta at 2.02 to 2.09 Å, 1 O at 2.34 Å and 1 La at 2.47 Å, and one O atom has moved 0.7 Å away from it.", "O on La (3+), O on La (2+) and O on Ta (+) are left out, since each doesn't hold that charge here, and takes electrons from the valence band or from distant atoms. La on O (3−) and La on O (2−) are left out, since each doesn't hold that charge here, and gives electrons to the conduction band or to distant atoms. Whether a defect holds a charge was tested only in PBEsol or r²SCAN, so a state that is left out might be held with the Fermi level between r²SCAN's band edge and HSE06's. A hole or an electron in a wide orbital that is made of a band's own states is taken to move with that band's edge from r²SCAN to HSE06. The formation energies above include that change, which is 0.35 eV for interstitial Ta (4+, spin 1/2) and 1.39 eV for La on O (−).", "Another form of this crystal is 5 meV per atom lower, so this one may be unstable to a distortion that this supercell can't hold."]}, "run_times": {"this_property": ["Our DFT code, HSE06 single point with band energies (12 atoms, 36 k-points, bands at 6 k-points): 65 s on 16 vCPUs (AMD EPYC).", "Our DFT code, r²SCAN single point with band energies (12 atoms, 135 k-points, bands at 4 k-points): 10 s on 4 vCPUs (AMD EPYC).", "Our DFT code, r²SCAN DFPT Γ-point phonons, permittivity and Born charges with their ground state (12 atoms, 48 k-points, further k-points of its own for the field's response): 23 s on 16 vCPUs (AMD EPYC).", "pydefect, finite-size charge corrections, 150 runs: 2 to 4 s each on 4 vCPUs, summing to 6.9 min.", "Its runs, timed or not, include those on the perfect crystal, and any on an element, but not those behind its hull of competing phases."]}}